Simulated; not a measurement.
{"formula": "Sr2CuSbP", "space_group": "Cmc2_1", "property": "Mössbauer parameters", "of": {"nucleus": "121Sb"}, "method": {"name": "r²SCAN+rVV10", "program": "dft", "known_error": "In our tests its isomer shifts missed 16 measured ones by 0.5 mm/s on average, and its quadrupole couplings missed 83 measured ones of various elements, three of them Sb's, by 10% in the median."}, "notes": ["The parameters are for atoms at rest. Velocities are for the γ ray of 37.13 keV. The coupling is eQVzz, for the ground level's tabulated quadrupole moment Q of −543 mb (Stone, IAEA, INDC(NDS)-0833, 2021).", "The isomer shift is against InSb, from the density at the nucleus by a straight line that is fitted to the measured shifts of 16 sites. In our tests that line put InSb itself at +0.47 mm/s, and not at zero. How well it ranks similar crystals hasn't been tested.", "Spin–orbit coupling is left out, which can move the gradients at and beside Sb. In our tests it moved some heavy elements' by next to nothing, and Bi's in Bi₂Se₃ by over half."], "structure": {"cell": {"a": 4.045, "b": 17.319, "c": 7.779}, "sites": [["Sr", "4a", 0, 0.0133, 0], ["Sr", "4a", 0, 0.2595, 0.4329], ["Cu", "4a", 0, 0.3718, 0.1046], ["Sb", "4a", 0, 0.3882, 0.7762], ["P", "4a", 0, 0.1393, 0.7297]], "relaxed_in": "r²SCAN+rVV10", "starting_structure": "a calculated one from the Open Quantum Materials Database"}, "values": {"sites": {"Sb": {"isomer_shift_mm_per_s": 0.58, "quadrupole_coupling_mm_per_s": -11.82, "Vzz_1e21_V_per_m2": 27.0, "asymmetry": 0.5, "Vzz_axis": "along a"}}}, "ground_state": {"method": "r²SCAN+rVV10", "program": "dft", "energy_above_hull_meV_per_atom": 93, "magnetic_order": "none"}, "notes_on_the_results": {"notes": ["By Löwdin's projections, Sb's valence shell holds 1.53 s and 3.84 p electrons, of which the p orbital along the axis of Vzz holds 1.11 electrons, and the two across it 1.37 each on average. These counts move charge from anions to cations, so they compare only between sites with like neighbours, and to about 0.03 electron. In our tests such counts followed large changes of a gradient, but not always those of about 10%. In a few test crystals an s electron was worth about −19 mm/s of shift, and a p electron +1."]}, "run_times": {"this_property": ["r²SCAN+rVV10 single point with electric field gradients, 2 runs (10 atoms): 21 s (756 k-points) and 39 s (1,440 k-points) on 16 vCPUs (AMD EPYC).", "r²SCAN+rVV10 single point (10 atoms, 360 k-points): 21 s on 16 vCPUs (AMD EPYC).", "Together these used 22 vCPU-minutes."]}}